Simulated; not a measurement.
{"formula": "MnCo5", "space_group": "Cmmm", "property": "magnetic moments under pressure", "method": {"name": "r²SCAN, from cells of slightly less and more volume with the shape and atoms relaxed, at 0 K", "program": "dft", "known_error": "In our tests of r²SCAN on three strongly magnetic metals, the net moment's fall with pressure was within 12% of the measured one in two of them, but three times too small in YFe₂, and in 29 crystals whose d ln m/d ln V was 1 or more, another meta-GGA found no magnetic order in half, and typically differed by a factor of two in the rest."}, "notes": ["The remaining notes are on the crystal's structure and ground state.", "r²SCAN puts the magnetic metals Cr, Fe and Co too low in energy beside many of their compounds, so one that has been made can seem unstable, most of all where that element is among its competing phases.", "r²SCAN can give a metal moments that are too large, or that the real one lacks, and can choose the wrong order."], "structure": {"cell": {"a": 3.591, "b": 10.524, "c": 3.594}, "sites": [["Mn", "2a", 0, 0, 0], ["Co", "2c", 0.5, 0, 0.5], ["Co", "4i", 0, 0.3265, 0], ["Co", "4j", 0, 0.1716, 0.5]], "relaxed_in": "r²SCAN", "starting_structure": "a calculated one from the Alexandria database"}, "values": {"log_moment_slope_with_log_volume": 0.52, "hydrostatic_bulk_modulus_GPa": 178}, "ground_state": {"method": "r²SCAN", "program": "dft", "energy_above_hull_meV_per_atom": 76, "magnetic_order": "ferromagnetic"}, "notes_on_the_results": {"notes": ["With 2% less and more volume (steps of 0.02 in ln V), and the shape and atoms relaxed, in the same magnetic order, the pressure changes by +3.69 and −3.44 GPa, which is a bulk modulus of 178 GPa. Each 1% of volume changes a by 0.39%, b by 0.19% and c by 0.42%.", "The integral of the spin density's size, which is 2.32 μB per atom, changes by −1.12% when squeezed and by +0.96% when stretched, so d ln m/d ln V is 0.52. The net moment changes by −0.135 and +0.108 μB per formula unit."]}, "run_times": {"this_property": ["r²SCAN relaxation in a fixed cell, 8 runs (6 atoms, 1,344 k-points, spin-polarised): from 10 s (2 steps) to 34 s (3 steps) on 16 vCPUs, summing to 2.3 min."]}}